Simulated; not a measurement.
{"formula": "InF4", "space_group": "C2/m", "property": "band gap", "method": {"name": "HSE06, without phonons or spin–orbit coupling, but for the values that name the coupling", "program": "dft"}, "values": {"band_gap_eV": 6.51, "gap_type": "direct", "valence_top_at": "Γ", "conduction_bottom_at": "Γ", "least_direct_gap_eV": 6.51, "band_gap_with_spin_orbit_eV": 6.49}, "structure": {"cell": {"a": 5.741, "b": 10.033, "c": 5.496, "beta": 99.31}, "sites": [["In", "4g", 0, 0.1667, 0], ["F", "4i", 0.0824, 0, 0.7996], ["F", "4i", 0.3978, 0, 0.5551], ["F", "8j", 0.1675, 0.2995, 0.7914]], "relaxed_in": "r²SCAN+rVV10", "starting_structure": "a calculated one from the Open Quantum Materials Database"}, "ground_state": {"method": "r²SCAN+rVV10", "program": "dft", "energy_above_hull_meV_per_atom": 114, "band_gap_eV": 4.53, "magnetic_order": "none"}, "notes_on_the_results": {"notes": ["The gap with spin–orbit coupling is HSE06's, less the 0.02 eV that the coupling takes from the gap in r²SCAN on this structure."], "on_the_method": {"known_error": "In our tests on 19 halides to which it gave over 6 eV, HSE06 was 2 eV narrower than the measured gap on average."}}, "run_times": {"this_property": ["HSE06 single point with band energies (10 atoms, 36 k-points, bands at 4 k-points): 13 s on 16 vCPUs (AMD EPYC).", "r²SCAN single point, 2 runs (10 atoms): 6 s (64 k-points) and 11 s (240 k-points) on 4 vCPUs (AMD EPYC).", "r²SCAN single point with band energies (10 atoms, 64 k-points, bands at 136 k-points): 6 s on 16 vCPUs (AMD EPYC).", "r²SCAN single point with band energies (10 atoms, 64 k-points, bands at 16 k-points): 7 s on 4 vCPUs (AMD EPYC).", "r²SCAN+SOC single point with band energies (10 atoms, 64 k-points, with a search for the band edges over many further k-points): 7 s on 16 vCPUs (AMD EPYC).", "Together these used 8.5 vCPU-minutes.", "Of these, the runs added for a study of the band edges with spin–orbit coupling (methods run: r²SCAN, r²SCAN+SOC) used 5.1 vCPU-minutes.", "A calculation may also rest on runs that weren't added for it."]}}